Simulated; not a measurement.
{"formula": "Sr2MgIn3Al4", "space_group": "P-4m2", "property": "Bader charges", "method": {"name": "r²SCAN, with Bader's analysis of the density", "program": "our DFT code", "known_error": "In our tests on over 100 crystals, our DFT code's and VASP's mean charges of an element differed by 0.01 e in the median, and by about 0.3 e at most, in perchlorates, where our DFT code's match a calculation with all the electrons."}, "notes": ["Sites are numbered by element in the order of the structure's list, and are given only where an element's atoms differ by 0.05 e or more.", "A Bader charge is not an oxidation state: in a salt it's usually smaller, and in an alloy it also counts how the atoms share the space.", "Our own script averages the atoms' charges, and gives any maximum of the density on a bond between two like atoms of a non-metal or metalloid to those atoms.", "Electrons between the atoms, as in an electride, count as an atom's unless the density has a maximum there."], "structure": {"cell": {"a": 4.596, "c": 11.861}, "sites": [["Sr", "2g", 0, 0.5, 0.2538], ["Mg", "1a", 0, 0, 0], ["In", "1b", 0.5, 0.5, 0], ["In", "2g", 0, 0.5, 0.6349], ["Al", "1c", 0.5, 0.5, 0.5], ["Al", "1d", 0, 0, 0.5], ["Al", "2g", 0, 0.5, 0.8617]], "relaxed_in": "r²SCAN", "starting_structure": "a calculated one from the Alexandria database"}, "values": {"mean_charges_e": {"Sr": 1.37, "Mg": 1.41, "In": -1.31, "Al": -0.06}, "charges_of_unlike_sites_e": {"In1": -1.06, "In2": -1.43, "Al1": 0.43, "Al2": 0.42, "Al3": -0.53}, "mean_basin_volumes_Å3": {"Sr": 21.0, "Mg": 8.3, "In": 34.8, "Al": 24.0}}, "ground_state": {"method": "r²SCAN", "program": "our DFT code", "energy_above_hull_meV_per_atom": 53, "magnetic_order": "none"}, "run_times": {"this_property": ["Our DFT code, r²SCAN single point with Bader charges (10 atoms, 384 k-points): 26 s on 4 vCPUs (AMD EPYC)."]}}